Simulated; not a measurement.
{"formula": "Sr2Al6O11", "space_group": "Pnnm", "property": "surface energy and band edges", "of": {"face": "(0 0 1)", "terminations": ["AlO2 (out of AlO4), with Sr4Al2O6 at 1.35 Å beneath it as cut", "2 O (out of AlO4), with Al2O2 at 0.14 Å beneath it as cut"]}, "method": {"name": "r²SCAN on a slab, with HSE06 for the band edges that are marked so", "program": "dft", "known_error": "In our tests on ten faces, ionisation energies were on average 0.4 eV off in HSE06 and 0.8 in r²SCAN, and up to 1.1 and 1.7 too low (MgO), and seven faces' affinities 0.3 and 0.4 eV off on average, and up to 0.9 and 1.2; the surface energy is untested."}, "notes": ["Those differ slightly, which adds to the error of any difference between the runs, and can by itself fail a check.", "The band edges are the crystal's own, and leave out the face's states in the gap, which either side may hold.", "The cut shares one plane's atoms unevenly between the two sides, and a face that ends in a whole plane can have very different values.", "The cut breaks 9.3 Al–O (1.74 to 1.93 Å) and 9.3 Sr–O (2.60 to 3.06 Å) bonds per nm², for the two new faces together.", "The slab's two sides differ, so its energy and stress are their means, and any pair of numbers is in the order of the terminations.", "The slab is bare and stoichiometric. A learned potential (PET-OMat) chose its cut and starting positions, from which r²SCAN relaxed it, with its middle held. A reconstruction may have been missed.", "The remaining notes are on the crystal's structure and ground state.", "The gap in r²SCAN is typically 20 to 30% too narrow, by our tests."], "caution": "Some of these results are doubtful; see the notes after them.", "structure": {"cell": {"a": 4.883, "b": 21.936, "c": 8.404}, "sites": [["Sr", "4g", 0.0392, 0.1545, 0], ["Sr", "4g", 0.3818, 0.6386, 0], ["Al", "2a", 0, 0, 0], ["Al", "2c", 0, 0.5, 0], ["Al", "4e", 0, 0, 0.3331], ["Al", "8h", 0.0085, 0.4256, 0.321], ["Al", "8h", 0.1191, 0.286, 0.2054], ["O", "4g", 0.062, 0.2966, 0], ["O", "4g", 0.3294, 0.4551, 0], ["O", "4g", 0.3267, 0.0558, 0], ["O", "8h", 0.0033, 0.6537, 0.3187], ["O", "8h", 0.0246, 0.7843, 0.2629], ["O", "8h", 0.1504, 0.9513, 0.163], ["O", "8h", 0.1773, 0.5482, 0.1583]], "relaxed_in": "r²SCAN", "starting_structure": "a measured one from the Crystallography Open Database", "slab": {"atoms": 228, "thickness_A": 25.2, "surface_cell": {"a": 4.88, "b": 21.94, "gamma": 90.0}}}, "values": {"mean_surface_energy_J_per_m2": 1.67, "ionisation_energy_eV": [5.95, 6.9], "electron_affinity_eV": [1.01, 1.97], "ionisation_energy_hse06_eV": [6.68, 7.66], "electron_affinity_hse06_eV": [0.75, 1.72], "filled_surface_states_above_valence_top_eV": 1.06, "empty_surface_states_below_conduction_bottom_eV": 0.83, "mean_tensile_surface_stress_averaged_over_directions_N_per_m": 0.4, "outer_atoms_move_out_from_slab_middle_A": [{"Al": -0.25, "O": 0.11}, {"O": -0.06}]}, "ground_state": {"method": "r²SCAN", "program": "dft", "energy_above_hull_meV_per_atom": 0, "magnetic_order": "none"}, "notes_on_the_results": {"notes": ["Relaxing forms new Al–O bonds of 1.85 Å in place of severed ones.", "It moves O atoms by up to 1.0 Å, so the values are of a face that has rearranged, and may no longer end as it was cut.", "Another cut of this face, which the learned potential puts about as low or lower, wasn't calculated to the end or failed a check."]}, "run_times": {"this_property": ["The learned potential PET-OMat, first guess at the structure, which DFT may not use (76 atoms): 16 s on 4 vCPUs (AMD EPYC).", "The learned potential PET-OMat, screening and relaxations of candidate slabs, 8 runs: from 8 s (at most 128 atoms) to 13 min (at most 200 atoms, 4 faces) on 16 vCPUs, summing to 33 min.", "r²SCAN single point, 26 runs: from 14 s (76 atoms, 20 k-points) to 12 min (228 atoms, 24 k-points, cell with vacuum) on 16 vCPUs, summing to 71 min.", "r²SCAN relaxation in a fixed cell, 6 runs (cell with vacuum): from 40 s (76 atoms, 8 k-points, 6 steps) to 2.5 min (152 atoms, 8 k-points, 9 steps) on 16 vCPUs (AMD EPYC), summing to 10 min.", "r²SCAN single point with band energies, 5 runs: from 11 s (76 atoms, 8 k-points, bands at 1 k-point) to 4.8 min (152 atoms, 15 k-points, bands at 22 k-points, cell with vacuum) on 16 vCPUs (AMD EPYC), summing to 13 min.", "HSE06 single point (76 atoms, 8 k-points): 33 s on 32 vCPUs (AMD EPYC).", "HSE06 single point, 2 runs (76 atoms, 6 k-points, cell with vacuum): 9.7 to 10 min each on 16 vCPUs (AMD EPYC).", "HSE06 single point (152 atoms, 3 k-points, cell with vacuum): 95 min on 32 vCPUs (Intel Xeon).", "Together these used 90 vCPU-hours.", "These runs were for 6 cuts of its faces together."]}}